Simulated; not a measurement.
{"formula": "RbKZn2AsP", "space_group": "P3m1", "property": "band gap", "method": {"name": "HSE06, without phonons or spin–orbit coupling, but for the values that name the coupling", "program": "dft", "known_error": "In our tests on 150 semiconductors to which it gave 1 to 4 eV, HSE06 missed the measured gap by 0.3 eV on average, and was up to about 1 eV too narrow in ionic ones."}, "notes": ["In our tests on 16 gaps under 4 eV, HSE06 with the coupling was 0.2 eV narrower than measured on average, and it can be 1 eV narrower in an ionic crystal."], "values": {"band_gap_eV": 1.27, "gap_type": "direct", "valence_top_at": "Γ", "conduction_bottom_at": "Γ", "least_direct_gap_eV": 1.27, "band_gap_with_spin_orbit_eV": 1.19}, "structure": {"cell": {"a": 4.135, "c": 10.421}, "sites": [["Rb", "1a", 0, 0, 0], ["K", "1a", 0, 0, 0.4942], ["Zn", "1b", "1/3", "2/3", 0.2565], ["Zn", "1c", "2/3", "1/3", 0.7376], ["As", "1b", "1/3", "2/3", 0.7385], ["P", "1c", "2/3", "1/3", 0.2559]], "relaxed_in": "r²SCAN+rVV10", "starting_structure": "a calculated one from the Open Quantum Materials Database"}, "ground_state": {"method": "r²SCAN+rVV10", "program": "dft", "energy_above_hull_meV_per_atom": 9, "band_gap_eV": 0.91, "magnetic_order": "none"}, "notes_on_the_results": {"notes": ["The gap with spin–orbit coupling is HSE06's, less the 0.08 eV that the coupling takes from the gap in r²SCAN on this structure."]}, "run_times": {"this_property": ["HSE06 single point with band energies (6 atoms, 144 k-points, bands at 1 k-point): 24 s on 16 vCPUs (Intel Xeon).", "r²SCAN single point, 2 runs (6 atoms): 10 s (72 k-points) and 10 s (243 k-points) on 4 vCPUs (Intel Xeon).", "r²SCAN single point with band energies, 2 runs (6 atoms, 144 k-points): 11 s (bands at 4 k-points) and 21 s (bands at 122 k-points) on 4 vCPUs (Intel Xeon).", "r²SCAN+SOC single point with band energies (6 atoms, 144 k-points, with a search for the band edges over many further k-points): 41 s on 16 vCPUs (Intel Xeon).", "Together these used 21 vCPU-minutes.", "Of these, the runs added for a study of the band edges with spin–orbit coupling (methods run: r²SCAN, r²SCAN+SOC) used 14 vCPU-minutes.", "A calculation may also rest on runs that weren't added for it."]}}